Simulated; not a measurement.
{"formula": "CaY2F8", "space_group": "Fmm2", "property": "dielectric response", "method": {"name": "r²SCAN perturbation theory, at 0 K", "program": "dft", "known_error": "In our tests against measurements, in r²SCAN, electronic permittivities of main-group and closed-shell compounds were typically 4% too high (65 crystals), and static ones under 20 were 4% off (85, mostly measured at room temperature)."}, "notes": ["The indices and the reflectance, at normal incidence, hold well below the gap and above the vibrations, and the polarisability is by Clausius and Mossotti's relation. A single permittivity is a mean over directions, and the single index and the reflectance follow from the mean electronic permittivity. The principal indices are listed lowest first, and the birefringence is their spread.", "Tensors have x along a and y in the plane of a and b, and a Born tensor is that of the atom at its site's listed position, with a row for each direction of the field. An element's sites are numbered in the structure's order.", "The listed frequencies are harmonic, at Γ and transverse, with each degenerate set given once. Stability away from Γ wasn't calculated.", "The remaining notes are on the crystal's structure and ground state.", "The gap of a halide in r²SCAN is typically 25 to 35% too narrow, by our tests."], "caution": "Some of these results are doubtful; see the notes after them.", "values": {"static_permittivity": 8.25, "electronic_permittivity": 2.23, "ionic_permittivity": 6.03, "refractive_index": 1.49, "principal_refractive_indices": [1.48, 1.488, 1.51], "birefringence": 0.03, "reflectance_below_the_gap": 0.039, "electronic_polarisability_Å3_per_formula_unit": 11.1, "static_permittivity_tensor": [[9.68, 0, 0], [0, 9.09, 0], [0, 0, 5.99]], "electronic_permittivity_tensor": [[2.21, 0, 0], [0, 2.28, 0], [0, 0, 2.19]], "born_charges_e": [{"site": "Ca", "mean": 2.37, "tensor": [[2.23, 0, 0], [0, 2.64, 0], [0, 0, 2.25]]}, {"site": "Y", "mean": 3.64, "tensor": [[3.68, 0, 0], [0, 3.73, 0.07], [0, 0.21, 3.52]]}, {"site": "F1", "mean": -1.2, "tensor": [[-0.65, 0, 0], [0, -1.53, 0], [0, 0, -1.43]]}, {"site": "F2", "mean": -1.17, "tensor": [[-0.79, 0, 0], [0, -1.73, 0], [0, 0, -1.0]]}, {"site": "F3", "mean": -1.23, "tensor": [[-0.72, 0, 0], [0, -0.99, 0.38], [0, 0.41, -1.97]]}, {"site": "F4", "mean": -1.21, "tensor": [[-1.68, -0.03, 0.09], [-0.02, -1.22, 0.11], [0.12, 0.08, -0.73]]}], "infrared_active_frequencies_cm-1": [48, 122, 129, 139, 151, 184, 192, 204, 218, 236, 241, 244, 272, 279, 284, 305, 315, 316, 340, 378, 390, 397, 465, 489, 496], "permittivity_that_each_adds": [0.47, 0.62, 0.2, 1.02, 0.23, 0.37, 0.06, 0.05, 0.05, 0.19, 0.78, 0.17, 0.17, 0.07, 0.06, 0.21, 0.01, 0.04, 0.24, 0.52, 0.36, 0.1, 0.04, 0.0, 0.0], "other_optical_frequencies_cm-1": [87, 211, 264, 291, 414], "highest_polar_longitudinal_frequency_cm-1": 540}, "structure": {"cell": {"a": 7.135, "b": 10.721, "c": 8.369}, "sites": [["Ca", "4a", 0, 0, 0], ["Y", "8c", 0, 0.1791, 0.4068], ["F", "4a", 0, 0, 0.2593], ["F", "4a", 0, 0, 0.5527], ["F", "8c", 0, 0.2281, 0.1462], ["F", "16e", 0.1922, 0.1404, 0.8957]], "relaxed_in": "r²SCAN", "starting_structure": "a calculated one from the Alexandria database"}, "ground_state": {"method": "r²SCAN", "program": "dft", "energy_above_hull_meV_per_atom": 52, "magnetic_order": "none"}, "notes_on_the_results": {"notes": ["Of the 6.03 that the ions add to the mean permittivity, 1.02 comes from the vibration at 139 cm⁻¹ (kinetic energy 86% F), 0.78 from that at 241 cm⁻¹ (61% F and 39% Y) and 0.62 from that at 122 cm⁻¹ (73% F and 22% Ca). The lowest vibration that adds 0.1 or more is at 48 cm⁻¹ (86% F and 13% Ca), and adds 0.47. The polar vibrations' mean frequency, weighted by what each adds and taken over inverse squares, is 128 cm⁻¹.", "The lowest optical vibration's kinetic energy is 86% F and 13% Ca, and the highest one's 99% F.", "In this method a strain lowers the structure's energy, so it is mechanically unstable, and these values are for it undistorted."]}, "run_times": {"this_property": ["r²SCAN DFPT Γ-point phonons, permittivity and Born charges with their ground state (11 atoms, 75 k-points, further k-points of its own for the field's response): 22 s on 16 vCPUs (AMD EPYC)."]}}